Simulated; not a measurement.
{"formula": "InTe", "space_group": "C2/m", "property": "effective masses", "method": {"name": "r²SCAN+rVV10 without spin–orbit coupling or phonons, as the bare bands' conductivity masses, averaged over each edge's carriers at 300 K", "program": "The DFT code and BoltzTraP2 26.3.1", "known_error": "In our tests against HSE06 with spin–orbit coupling, r²SCAN's mean masses were 8% off for the electrons of 12 semiconductors and 13% off for the holes of nine, which were mostly too light."}, "notes": ["The layers lie in the ab plane.", "A carrier's mass is the harmonic mean over directions.", "The distance to the next band is the least at one k-point, among the states within 0.1 eV of the edge.", "Spin–orbit coupling on its heavy atoms can change the masses markedly.", "Coordinates of k are in the reciprocal axes of the conventional cell."], "caution": "The crystal's structure or ground state is in some doubt; see the notes after the results.", "values": {"electron_mass_mₑ": 0.13, "electron_masses_by_direction_mₑ": {"at 15° from c": 0.098, "along b": 0.11, "at 15° from the normal to the bc plane": 0.31}, "electron_mass_within_layers_mₑ": 0.14, "electron_density_of_states_mass_mₑ": 0.14, "effective_density_of_conduction_states_at_300_K_per_cm3": 1.4e+18, "conduction_bottom_at": "zone-boundary point k = (0, 0, 0.5)", "distance_to_the_next_conduction_band_eV": 1.5, "hole_mass_mₑ": 0.25, "hole_masses_by_direction_mₑ": {"at 12° from [10−1]": 0.12, "along b": 0.33, "at 31° from the normal to the ab plane": 1.4}, "hole_mass_within_layers_mₑ": 0.21, "hole_density_of_states_mass_mₑ": 0.59, "effective_density_of_valence_states_at_300_K_per_cm3": 1.1e+19, "valence_top_at": "near k = (0.7, 0, −0.28)", "distance_to_the_next_valence_band_eV": 0.73}, "measured": ["Measured on InTe (tetragonal, I4/mcm): electron mass 0.09 m_e.", "Measured on InTe (tetragonal, I4/mcm): hole mass 0.26 m_e.", "Measured on InTe (I4/mcm): hole mass 0.2 m_e (in the basal plane, ARPES)."], "structure": {"cell": {"a": 12.181, "b": 4.417, "c": 5.07, "beta": 109.17}, "sites": [["In", "4i", 0.1097, 0, 0.4605], ["Te", "4i", 0.3431, 0, 0.8542]], "relaxed_in": "r²SCAN+rVV10", "starting_structure": "a calculated one from the Alexandria database"}, "ground_state": {"method": "r²SCAN+rVV10", "program": "dft", "energy_above_hull_meV_per_atom": 31, "magnetic_order": "none"}, "notes_on_the_results": {"notes": ["The remaining notes are on the crystal's structure and ground state.", "The crystal lies 31 meV per atom above another structure of this formula, one built by analogy with a form of InSe, in space group R3m.", "In r²SCAN+rVV10, a gap as narrow as this crystal's is often half the real one, or less."]}, "run_times": {"this_property": ["r²SCAN+rVV10 single point with band energies, 2 runs (4 atoms, 200 k-points): 8 s (bands at 1 k-point) and 12 s (bands at 119 k-points) on 4 vCPUs (AMD EPYC).", "r²SCAN+rVV10 single point with band energies, 4 runs (4 atoms, 200 k-points): from 5 s to 7 s (both of those: bands at 320 k-points) on 16 vCPUs (AMD EPYC), summing to 24 s.", "BoltzTraP2, band interpolation and Boltzmann transport (4 atoms, 2 bands, 628 irreducible k-points): 6 s on 4 vCPUs (Intel Xeon).", "Together these used 8.1 vCPU-minutes."]}}